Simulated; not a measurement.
{"material": "amorphous Ga₅₂Si₂₈W₂₀ oxide", "nominal_atomic_percent": {"Ga": 17.69, "O": 65.99, "Si": 9.52, "W": 6.8}, "how_its_cells_were_made": "The learned potential PET-MAD-S 1.6 cooled 6 melts of about 102 atoms (starting temperature 3600 to 4100 K) at 80 to 91 K/ps, with its pressure corrected to DFT's, to 45% of their starting temperature, and then to 300 K in a few ps. VASP, in r²SCAN+rVV10 without spin, then relaxed each glass's atoms and volume at 0 K. Springs kept the hot anions from pairing. So fast a quench leaves more disorder than a real glass has, and the composition may really crystallise or unmix.", "cell": "Number 2 of 6. One cell's values scatter about the glass's.", "atoms_in_the_cell": {"Ga": 18, "O": 66, "Si": 9, "W": 7}, "structure": {"method": "A learned potential's quench, last relaxed in r²SCAN+rVV10 by our DFT code.", "cubic_cell_side_angstrom": 11.541, "positions_angstrom": {"Ga": [[9.82, 9.8, 6.34], [1.59, 6.13, 1.5], [0.42, 0.21, 11.17], [11.23, 1.84, 8.98], [10.98, 8.64, 0.58], [4.0, 6.6, 11.36], [1.78, 8.56, 10.88], [8.18, 7.4, 7.84], [10.63, 3.99, 0.24], [11.36, 10.5, 3.49], [8.12, 7.55, 4.85], [4.65, 0.84, 0.98], [4.94, 3.44, 10.37], [4.64, 4.34, 1.46], [7.88, 9.01, 10.54], [2.16, 0.9, 8.05], [4.78, 11.33, 8.08], [1.52, 3.8, 6.77]], "O": [[1.64, 4.78, 8.35], [5.96, 3.11, 8.99], [0.83, 4.77, 0.43], [3.86, 1.3, 8.28], [3.34, 1.06, 2.22], [1.75, 8.56, 9.07], [6.03, 0.14, 1.85], [4.32, 9.88, 9.1], [5.08, 5.14, 11.17], [10.31, 0.98, 10.55], [9.83, 6.12, 4.62], [0.52, 9.95, 11.3], [8.79, 10.42, 9.89], [8.45, 3.82, 3.65], [10.56, 0.68, 3.07], [8.35, 10.86, 6.25], [6.61, 11.32, 8.15], [6.95, 8.71, 8.07], [6.86, 8.81, 5.37], [0.0, 3.41, 10.13], [3.73, 3.61, 2.88], [8.04, 1.45, 2.82], [8.58, 3.7, 9.19], [0.67, 5.2, 5.95], [1.0, 2.26, 7.54], [7.01, 6.08, 4.92], [3.42, 5.9, 1.45], [5.04, 10.49, 6.36], [8.52, 7.39, 9.74], [1.09, 0.7, 9.54], [1.0, 1.22, 0.99], [4.95, 2.65, 0.48], [2.99, 3.42, 10.28], [1.41, 10.73, 2.69], [8.13, 10.35, 2.71], [10.06, 1.26, 7.74], [9.18, 8.01, 6.38], [3.69, 8.41, 11.17], [9.89, 3.78, 6.94], [11.13, 10.11, 5.18], [4.16, 11.05, 11.39], [10.26, 5.7, 8.85], [10.52, 9.25, 2.34], [2.0, 10.83, 7.14], [10.06, 2.93, 1.6], [8.39, 0.21, 0.56], [6.16, 9.15, 11.04], [7.77, 1.42, 9.91], [11.04, 3.58, 3.91], [1.19, 7.81, 0.95], [2.37, 6.15, 10.47], [0.76, 6.02, 3.13], [6.15, 4.97, 2.3], [8.92, 8.7, 0.61], [8.41, 7.76, 3.08], [10.93, 9.63, 7.84], [8.02, 5.66, 7.48], [7.73, 2.28, 7.22], [9.47, 1.9, 5.14], [1.36, 8.12, 6.32], [2.78, 3.33, 5.56], [5.79, 3.55, 4.75], [10.99, 7.53, 10.63], [9.57, 5.41, 11.41], [4.39, 1.22, 4.66], [1.56, 1.65, 3.69]], "Si": [[4.7, 9.72, 10.65], [1.76, 0.7, 2.32], [7.58, 0.13, 1.95], [8.86, 9.0, 2.23], [9.18, 4.73, 8.08], [7.45, 2.56, 8.81], [8.79, 0.34, 10.54], [9.84, 6.49, 10.24], [9.28, 2.23, 6.72]], "W": [[11.31, 5.26, 4.41], [6.86, 4.6, 3.92], [1.64, 4.52, 10.1], [9.65, 2.2, 3.26], [3.27, 2.36, 4.1], [1.13, 9.29, 7.54], [6.75, 10.03, 6.75]]}}, "density": {"method": "The volume that VASP's r²SCAN+rVV10 gave after the learned potential's quench.", "known_error": "It was 4% from the measured density (root mean square) in 45 oxide glasses and dense films.", "g_per_cm3": 4.16}, "thermal_conductivity": {"method": "Calculated by the harmonic theory of Allen and Feldman, in r²SCAN+rVV10 without spin, by our plane-wave PAW DFT code. That relaxed the cell's atoms again at its volume, to 0.003 eV/Å, and found its force constants by perturbation theory, at 500 eV and Γ. They were interpolated to 4×4×4 wavevectors, with the long-ranged forces of the Born charges. A mode's diffusivity sums its couplings to the others by the heat flux, and we gave that sum's delta function a Gaussian's standard deviation of 1.2 meV, which is four spacings of the lower half of the modes. The modes have Bose–Einstein statistics, and the structure is frozen at every temperature. Anharmonicity, the long free paths of sound waves, any electrons' heat and a film's interfaces are left out.", "known_error": "It usually reads low, and it failed its check on films. For about 55 bulk oxide glasses at room temperature, it gave a median 0.8 of the measured value, and 0.65 to 1.1 for eight in ten. About a quarter of those were measured as diffusivities, which we multiplied by our own heat capacities. For 19 oxide and nitride films the median was 0.8 too, but that range was 0.5 to 1.6, and it predicted the changes between one laboratory's films no better than assuming none. In–Zn and In–Ga–Zn oxides read 0.45 to 0.75, and no oxide of Hf or Zr could be checked. Other temperatures are nearly unchecked, and the cold values can be much lower still, as Si₃N₄'s was at 100 K.", "at_300_k_w_per_m_k": 0.496, "along_x_y_and_z_at_300_k_w_per_m_k": [0.447, 0.517, 0.525], "by_temperature_w_per_m_k": {"100 K": 0.305, "150 K": 0.384, "200 K": 0.434, "250 K": 0.47, "300 K": 0.496, "400 K": 0.533, "500 K": 0.555, "600 K": 0.57}}, "dielectric_response": {"method": "Perturbation theory in r²SCAN+rVV10 by our DFT code, on a shifted 2×2×2 mesh, with the ions' part from the harmonic modes at Γ. One soft mode can dominate that part in a cell.", "known_error": "These weren't themselves checked against measurements. In 356 oxide cells both constants were a median 2% above those of a method in VASP, whose static constant erred by about 25% against measured oxides. That one was 1.6 to 1.8 times too high for five of nine films with much La or Zr, and only 0.4 to 0.6 of the four highest measured constants, those of Nb₂O₅, SrTa₂O₆, LaLuO₃ and a bismuth borate.", "electronic_dielectric_constant": 2.82, "static_dielectric_constant": 7.4, "mean_born_charges_e": {"Ga": 2.95, "O": -1.74, "Si": 3.27, "W": 4.61}}, "run_times": ["r²SCAN+rVV10 relaxation, perturbation theory with a field and Allen–Feldman sums in our DFT code (100 atoms): 573 s on 16 vCPUs (AMD EPYC)."]}